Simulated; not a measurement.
{"material": "KTaO₃/YIn₀.₇₅Lu₀.₂₅O₃ on Ba₀.₅Pb₀.₅TiO₃(001)", "family": "junctions of perovskite oxides", "design": {"substrate": "Ba0.5Pb0.5TiO3", "face": "001", "first": "KTaO3", "second": "YIn0.75Lu0.25O3"}, "junction": "KTaO₃/YIn₀.₇₅Lu₀.₂₅O₃ on Ba₀.₅Pb₀.₅TiO₃(001)", "structure": "perovskite", "substrate": "Ba₀.₅Pb₀.₅TiO₃", "face": "(001)", "method": {"program": "dft", "version": "0.2.0 for most permittivities and relaxations of superlattices", "settings": "PAW at 520 eV. Each layer is relaxed in r²SCAN as a strained bulk crystal. Its band edges are those of a dielectric-dependent hybrid, which is PBE0 with its share of exact exchange set once to the inverse of the layer's electronic permittivity in r²SCAN. r²SCAN adds the shifts from a finer k-mesh and from spin–orbit coupling. The potentials at the atoms of an r²SCAN superlattice line up the two layers, whose middles are held while the interfaces relax, and the barriers are the mean of its two interfaces'."}, "check_against_measurements": {"summary": "The barrier for holes was compared with five measured junctions (Schafranek et al., 2011; Treske et al., 2015; Baniecki et al., 2017; Kim et al., 2019; Hoffmann et al., 2026), which are too few for a verdict. Two of the five are photoemission values that their authors think 0.3 and 0.4 eV too small, and two more junctions were left out since laboratories disagree. Its mean error was 0.58 eV in a value, more than the measured values' mean size of 0.34 eV, and 0.43 eV in a change between two junctions, which beats predicting no change (0.73 eV) only through one of the five. Two barriers calculated as 1.1 eV were measured as 0.16 and 0.30 eV, and one calculated as −0.54 eV as 0.15 eV. HSE06, which hadn't been chosen beforehand, did better on the same five, with 0.37 eV in a value and 0.16 eV in a change. The barrier for electrons did worse than predicting no change, with a mean error of 1.2 eV on six junctions, whose values were derived from valence offsets and gaps, or from tunnelling fits that their authors call underestimates (Kim et al., 2017 and 2019; Cho et al., 2021). Alloys and the gaps are unchecked.", "properties": {"barrier for holes": {"bar": "missed, with too few cases, an error in a change of 0.43 eV, against a bar of 0.35 and 0.73 for predicting no change, and an error in a value of 0.58 eV, against a bar of 0.17", "least_change_taken_as_resolved": "0.75 eV"}}, "failed": {"barrier for electrons": "an error in a change of 0.83 eV, against a bar of 0.13 and 0.27 for predicting no change"}}, "warnings": "An alloy is one small ordered cell, the interfaces are undoped, and the atoms don't vibrate. Whether a layer could be grown, or would relax its strain, separate or take another structure, is untested. Each bulk layer keeps a centre of inversion, so a ferroelectric is calculated unpolarised. The superlattice's free planes can polarise. In five junctions with a titanate, barring their moves in the plane changed the r²SCAN line-up by up to 0.05 eV. Relaxed in the DFT code's r²SCAN, eleven alloys' lattice constants lay from 0.1% below to 0.8% above the interpolated ones, so an alloy's strains can be out by that much. Two B cations in equal amounts are in rock-salt order, whose gap may be far from a random alloy's. The layers share an AO plane at one interface and a BO₂ plane at the other, and the barriers are the mean of the two. Those planes leave no charge even where the cations' valences differ, so any electron gas is left out.", "definitions": "The barrier for electrons is the second layer's conduction edge less the first's, and that for holes is the first's valence edge less the second's. Of the four methods, the last is the result, and the only one that the check against measurements speaks of. The substrate only sets the lattice in the plane. Strain is positive under tension, against a lattice that in an alloy is interpolated linearly between calculated ones.", "barriers_from_the_first_layer_into_the_second_eV": {"r²SCAN": {"electrons": 1.531, "holes": -0.561}, "HSE06": {"electrons": 1.466, "holes": -0.324}, "dielectric-dependent hybrid": {"electrons": 1.539, "holes": -0.12}, "that hybrid with spin–orbit coupling": {"electrons": 1.686, "holes": -0.28}}, "calculated_alignment": "staggered (type II)", "layers": [{"material": "KTaO₃", "is_an_ordered_model_of_an_alloy": false, "strains_along_the_cell_vectors_in_the_plane_percent": [-0.66, -0.66], "principal_strains_in_the_plane_percent": [-0.66, -0.66], "strain_along_the_growth_percent": 0.24, "mean_bonds_A": {"Ta–O": 1.988}, "mean_B_O_B_angles_degrees": {"in the plane": 179.9, "across the plane": 179.9}, "electronic_permittivity_r2scan": 4.89, "share_of_exact_exchange": 0.204, "orbitals_of_the_edges_r2scan": {"valence": {"O 2p": 1.0}, "conduction": {"Ta 5d": 1.0}}, "gap_eV": {"r²SCAN": 2.644, "HSE06": 3.6, "dielectric-dependent hybrid": 3.942, "that hybrid with spin–orbit coupling": 3.795}, "structure_before_relaxing_A": {"symbols": ["O", "O", "O", "O", "O", "O", "O", "O", "O", "O", "O", "O", "Ta", "Ta", "Ta", "Ta", "K", "K", "K", "K"], "cell": [[5.606, 0.0, 0.0], [0.0, 5.606, 0.0], [0.0, 0.0, 8.01156]], "positions": [[1.26135, 1.54165, -0.200299], [4.06435, 1.26135, 0.200299], [1.54165, 4.34465, -0.200299], [4.34465, 4.06435, 0.200299], [0.280286, 0.0, 2.00289], [2.522714, 2.803, 2.00289], [1.26135, 1.54165, 4.206079], [4.06435, 1.26135, 3.805481], [1.54165, 4.34465, 4.206079], [4.34465, 4.06435, 3.805481], [-0.280286, 0.0, 6.00867], [3.083286, 2.803, 6.00867], [0.0, 0.0, 0.0], [2.803, 2.803, 0.0], [0.0, 0.0, 4.00578], [2.803, 2.803, 4.00578], [2.803, 0.0, 2.00289], [0.0, 2.803, 2.00289], [2.803, 0.0, 6.00867], [0.0, 2.803, 6.00867]]}, "structure_after_relaxing_A": {"symbols": ["O", "O", "O", "O", "O", "O", "O", "O", "O", "O", "O", "O", "Ta", "Ta", "Ta", "Ta", "K", "K", "K", "K"], "cell": [[5.606, 0.0, 0.0], [0.0, 5.606, 0.0], [0.0, 0.0, 7.998887]], "positions": [[1.401014, 1.401981, 7.998177], [4.204014, 1.401019, 0.00071], [1.401986, 4.204981, 7.998177], [4.204986, 4.204019, 0.00071], [0.000938, 0.000112, 1.999722], [2.802062, 2.803112, 1.999722], [1.401014, 1.401981, 4.000154], [4.204014, 1.401019, 3.998734], [1.401986, 4.204981, 4.000154], [4.204986, 4.204019, 3.998734], [5.605062, -0.000112, 5.999165], [2.803938, 2.802888, 5.999165], [0.0, 0.0, 0.0], [2.803, 2.803, 0.0], [0.0, 0.0, 3.999444], [2.803, 2.803, 3.999444], [2.803099, 1e-06, 1.999722], [-9.9e-05, 2.803001, 1.999722], [2.802901, -1e-06, 5.999165], [9.9e-05, 2.802999, 5.999165]]}}, {"material": "YIn₀.₇₅Lu₀.₂₅O₃", "is_an_ordered_model_of_an_alloy": true, "strains_along_the_cell_vectors_in_the_plane_percent": [-1.56, -1.56], "principal_strains_in_the_plane_percent": [-1.56, -1.56], "strain_along_the_growth_percent": 2.84, "mean_bonds_A": {"In–O": 2.166, "Lu–O": 2.189}, "warning": "The spin–orbit shift of a valence edge with Lu 4f in it is r²SCAN's, and is too large. In LaLuO₃ the DFT code gives 0.21 eV in r²SCAN, and 0.04 eV in the hybrid itself.", "mean_B_O_B_angles_degrees": {"in the plane": 137.0, "across the plane": 133.4}, "electronic_permittivity_r2scan": 4.18, "share_of_exact_exchange": 0.239, "orbitals_of_the_edges_r2scan": {"valence": {"O 2p": 0.734, "In 4d": 0.02, "Lu 5p": 0.006, "Lu 4f": 0.224, "Y 4d": 0.012}, "conduction": {"O 2s": 0.264, "O 2p": 0.119, "In 5s": 0.3, "Lu 6s": 0.04, "Y 4s": 0.011, "Y 5s": 0.245, "Y 4d": 0.016}}, "gap_eV": {"r²SCAN": 3.615, "HSE06": 4.742, "dielectric-dependent hybrid": 5.361, "that hybrid with spin–orbit coupling": 5.202}, "structure_before_relaxing_A": {"symbols": ["O", "O", "O", "O", "O", "O", "O", "O", "O", "O", "O", "O", "In", "In", "In", "Lu", "Y", "Y", "Y", "Y"], "cell": [[5.606, 0.0, 0.0], [0.0, 5.606, 0.0], [0.0, 0.0, 8.130477]], "positions": [[1.26135, 1.54165, -0.203261], [4.06435, 1.26135, 0.203261], [1.54165, 4.34465, -0.203261], [4.34465, 4.06435, 0.203261], [0.280302, 0.0, 2.032619], [2.522698, 2.803, 2.032619], [1.26135, 1.54165, 4.268499], [4.06435, 1.26135, 3.861978], [1.54165, 4.34465, 4.268499], [4.34465, 4.06435, 3.861978], [-0.280302, 0.0, 6.097857], [3.083302, 2.803, 6.097857], [0.0, 0.0, 0.0], [2.803, 2.803, 0.0], [0.0, 0.0, 4.065238], [2.803, 2.803, 4.065238], [2.803, 0.0, 2.032619], [0.0, 2.803, 2.032619], [2.803, 0.0, 6.097857], [0.0, 2.803, 6.097857]]}, "structure_after_relaxing_A": {"symbols": ["O", "O", "O", "O", "O", "O", "O", "O", "O", "O", "O", "O", "In", "In", "In", "Lu", "Y", "Y", "Y", "Y"], "cell": [[5.606, 0.0, 0.0], [0.0, 5.606, 0.0], [-0.086524, -0.058914, 8.282578]], "positions": [[1.0087, 1.651191, 7.639009], [3.879327, 1.084349, 0.59516], [1.640149, 4.462737, 7.687417], [4.510776, 3.895895, 0.643569], [0.796943, 0.37229, 2.060002], [1.991564, 3.171179, 2.069011], [1.010339, 1.680462, 4.776344], [3.880936, 1.061619, 3.4437], [1.63854, 4.485467, 4.838878], [4.509137, 3.866624, 3.506234], [4.722533, -0.431204, 6.222575], [3.527912, 2.375907, 6.213567], [-0.0, 0.0, 0.0], [2.803, 2.803, 0.0], [-0.043262, -0.029457, 4.141289], [2.759738, 2.773543, 4.141289], [2.916744, -0.331299, 2.013952], [-0.137943, 2.462534, 2.06978], [2.602732, 0.272385, 6.268626], [0.051419, 3.084552, 6.212798]]}}], "superlattice": {"thicknesses_A": {"KTaO₃": 22.0, "YIn₀.₇₅Lu₀.₂₅O₃": 26.9}, "atoms_held": [1, 3, 6, 8, 11, 14, 17, 20, 23, 26, 29, 31, 34, 36, 39, 42, 45, 48, 51, 53, 56, 59, 63, 66, 70, 73, 76, 79, 82, 85, 89, 92, 95, 98, 102, 105, 108, 111, 115, 118], "structure_before_relaxing_A": {"symbols": ["O", "O", "O", "O", "O", "O", "O", "O", "O", "O", "O", "O", "O", "O", "O", "O", "O", "O", "O", "O", "O", "O", "O", "O", "O", "O", "O", "O", "O", "O", "O", "O", "O", "Ta", "Ta", "Ta", "Ta", "Ta", "Ta", "Ta", "Ta", "Ta", "Ta", "Ta", "K", "K", "K", "K", "K", "K", "K", "K", "K", "K", "K", "O", "O", "O", "O", "O", "O", "O", "O", "O", "O", "O", "O", "O", "O", "O", "O", "O", "O", "O", "O", "O", "O", "O", "O", "O", "O", "O", "O", "O", "O", "O", "O", "O", "O", "O", "O", "O", "O", "O", "In", "In", "In", "In", "In", "In", "In", "In", "In", "In", "Lu", "Lu", "Lu", "Y", "Y", "Y", "Y", "Y", "Y", "Y", "Y", "Y", "Y", "Y", "Y", "Y"], "cell": [[5.606, 0.0, 0.0], [0.0, 5.606, 0.0], [-0.281203, -0.191471, 48.915318]], "positions": [[1.119811, 1.21051, 48.914608], [1.401014, 1.401981, 7.998177], [1.401014, 1.401981, 15.997064], [4.204014, 1.401019, 7.999597], [4.204014, 1.401019, 15.998484], [1.120783, 4.01351, 48.914608], [1.401986, 4.204981, 7.998177], [1.401986, 4.204981, 15.997064], [4.204986, 4.204019, 7.999597], [4.204986, 4.204019, 15.998484], [0.000938, 0.000112, 1.999722], [0.000938, 0.000112, 9.998609], [0.000938, 0.000112, 17.997496], [2.802062, 2.803112, 1.999722], [2.802062, 2.803112, 9.998609], [2.802062, 2.803112, 17.997496], [1.401014, 1.401981, 4.000154], [1.401014, 1.401981, 11.999041], [1.401014, 1.401981, 19.997928], [4.204014, 1.401019, 3.998734], [4.204014, 1.401019, 11.997621], [4.204014, 1.401019, 19.996508], [1.401986, 4.204981, 4.000154], [1.401986, 4.204981, 11.999041], [1.401986, 4.204981, 19.997928], [4.204986, 4.204019, 3.998734], [4.204986, 4.204019, 11.997621], [4.204986, 4.204019, 19.996508], [-0.000938, -0.000112, 5.999165], [-0.000938, -0.000112, 13.998052], [2.803938, 2.802888, 5.999165], [2.803938, 2.802888, 13.998052], [2.803938, 2.802888, 21.996939], [-0.0, 0.0, -0.0], [-0.0, 0.0, 7.998887], [-0.0, 0.0, 15.997774], [2.803, 2.803, 7.998887], [2.803, 2.803, 15.997774], [-0.0, 0.0, 3.999444], [-0.0, 0.0, 11.998331], [-0.0, 0.0, 19.997218], [2.803, 2.803, 3.999444], [2.803, 2.803, 11.998331], [2.803, 2.803, 19.997218], [2.803099, 1e-06, 1.999722], [2.803099, 1e-06, 9.998609], [2.803099, 1e-06, 17.997496], [-9.9e-05, 2.803001, 1.999722], [-9.9e-05, 2.803001, 9.998609], [-9.9e-05, 2.803001, 17.997496], [2.802901, -1e-06, 5.999165], [2.802901, -1e-06, 13.998052], [9.9e-05, 2.802999, 5.999165], [9.9e-05, 2.802999, 13.998052], [9.9e-05, 2.802999, 21.996939], [1.073593, 1.695376, 23.424015], [0.987069, 1.636462, 31.706593], [0.900545, 1.577548, 39.989171], [3.857696, 1.06962, 24.662744], [3.771172, 1.010706, 32.945322], [3.684648, 0.951792, 41.2279], [3.879327, 1.084349, 0.59516], [1.705042, 4.506922, 23.472423], [1.618518, 4.448008, 31.755001], [1.531994, 4.389094, 40.037579], [4.489145, 3.881166, 24.711153], [4.402621, 3.822252, 32.993731], [4.316097, 3.763338, 41.276309], [4.510776, 3.895895, 0.643569], [0.775312, 0.357562, 26.127586], [0.688788, 0.298647, 34.410164], [0.602264, 0.239733, 42.692742], [1.969933, 3.15645, 26.136595], [1.883409, 3.097537, 34.419173], [1.796885, 3.038622, 42.701751], [0.988708, 1.665733, 28.843928], [0.902184, 1.606819, 37.126506], [0.81566, 1.547905, 45.409084], [3.859305, 1.04689, 27.511284], [3.772781, 0.987977, 35.793862], [3.686257, 0.929063, 44.07644], [1.616909, 4.470738, 28.906462], [1.530385, 4.411824, 37.18904], [1.443861, 4.35291, 45.471618], [4.487506, 3.851895, 27.573818], [4.400982, 3.792981, 35.856396], [4.314458, 3.734067, 44.138974], [4.787426, 5.218982, 22.007581], [4.700902, 5.160068, 30.290159], [4.614378, 5.101154, 38.572737], [4.527854, 5.04224, 46.855315], [3.506281, 2.361179, 30.281151], [3.419757, 2.302265, 38.563729], [3.333233, 2.243351, 46.846307], [-0.021631, -0.014729, 24.067584], [-0.108155, -0.073643, 32.350162], [-0.194679, -0.132557, 40.63274], [2.781369, 2.788272, 24.067584], [2.694845, 2.729357, 32.350162], [2.608321, 2.670444, 40.63274], [2.803, 2.803, 0.0], [-0.064893, -0.044186, 28.208873], [-0.151417, -0.1031, 36.491451], [-0.237941, -0.162014, 44.774029], [2.738107, 2.758814, 28.208873], [2.651583, 2.699901, 36.491451], [2.565059, 2.640986, 44.774029], [2.895113, 5.259972, 26.081536], [2.808589, 5.201058, 34.364114], [2.722065, 5.142145, 42.646692], [5.446426, 2.447806, 26.137364], [5.359902, 2.388892, 34.419942], [5.273378, 2.329978, 42.70252], [2.667625, 0.31657, 22.053632], [2.581101, 0.257656, 30.33621], [2.494577, 0.198742, 38.618788], [2.408053, 0.139828, 46.901366], [0.029788, 3.069824, 30.280382], [-0.056736, 3.01091, 38.56296], [-0.14326, 2.951996, 46.845538]]}, "structure_after_relaxing_A": {"symbols": ["O", "O", "O", "O", "O", "O", "O", "O", "O", "O", "O", "O", "O", "O", "O", "O", "O", "O", "O", "O", "O", "O", "O", "O", "O", "O", "O", "O", "O", "O", "O", "O", "O", "Ta", "Ta", "Ta", "Ta", "Ta", "Ta", "Ta", "Ta", "Ta", "Ta", "Ta", "K", "K", "K", "K", "K", "K", "K", "K", "K", "K", "K", "O", "O", "O", "O", "O", "O", "O", "O", "O", "O", "O", "O", "O", "O", "O", "O", "O", "O", "O", "O", "O", "O", "O", "O", "O", "O", "O", "O", "O", "O", "O", "O", "O", "O", "O", "O", "O", "O", "O", "In", "In", "In", "In", "In", "In", "In", "In", "In", "In", "Lu", "Lu", "Lu", "Y", "Y", "Y", "Y", "Y", "Y", "Y", "Y", "Y", "Y", "Y", "Y", "Y"], "cell": [[5.606, 0.0, 0.0], [0.0, 5.606, 0.0], [-0.281203, -0.191471, 48.915318]], "positions": [[0.805088, 1.341228, 48.349199], [1.401014, 1.401981, 7.998177], [1.39483, 1.398372, 15.967129], [4.204014, 1.401019, 7.999597], [4.196886, 1.403213, 16.034103], [1.305791, 4.292443, 48.342316], [1.401986, 4.204981, 7.998177], [1.390397, 4.201778, 15.956745], [4.204986, 4.204019, 7.999597], [4.193835, 4.204445, 16.02332], [0.11504, 0.016518, 1.923968], [0.000938, 0.000112, 9.998609], [0.093978, -0.018142, 17.99848], [2.711803, 2.8076, 2.067256], [2.802062, 2.803112, 9.998609], [2.668668, 2.824256, 17.993867], [1.401816, 1.376469, 4.043879], [1.401014, 1.401981, 11.999041], [1.361244, 1.43505, 20.193592], [4.214675, 1.382262, 3.977592], [4.204014, 1.401019, 11.997621], [4.109292, 1.319827, 19.787338], [1.388666, 4.196218, 4.042127], [1.401986, 4.204981, 11.999041], [1.569269, 4.392018, 20.304856], [4.214288, 4.203247, 3.97617], [4.204986, 4.204019, 11.997621], [4.312528, 4.111258, 19.824702], [-0.015978, -0.004826, 5.996267], [-0.000938, -0.000112, 13.998052], [2.817076, 2.800507, 6.015162], [2.803938, 2.802888, 13.998052], [3.149292, 2.599855, 21.849141], [-0.111836, -0.011559, -0.021812], [0.0, 0.0, 7.998887], [-0.002179, 0.000911, 15.999307], [2.803, 2.803, 7.998887], [2.784964, 2.808226, 15.991007], [0.013688, -0.02303, 4.02845], [0.0, 0.0, 11.998331], [-0.07789, 0.080673, 20.017011], [2.806984, 2.778583, 3.972819], [2.803, 2.803, 11.998331], [2.823175, 2.909594, 20.001967], [2.777811, -0.050885, 2.075781], [2.803099, 1e-06, 9.998609], [2.776296, 0.016157, 17.948732], [0.02297, 2.748104, 2.072586], [-9.9e-05, 2.803001, 9.998609], [-0.012393, 2.797208, 17.95001], [2.808052, -0.008965, 6.006952], [2.802901, -1e-06, 13.998052], [0.001194, 2.794051, 6.006732], [9.9e-05, 2.802999, 13.998052], [0.033495, 2.973177, 22.072418], [1.381527, 1.475328, 23.4489], [0.987069, 1.636462, 31.706593], [0.898971, 1.58122, 39.98744], [4.079138, 1.132762, 24.60768], [3.771172, 1.010706, 32.945322], [3.693687, 0.969222, 41.230646], [3.873567, 0.94227, 0.040342], [2.005237, 4.597555, 23.601377], [1.618518, 4.448008, 31.755001], [1.526928, 4.392816, 40.031786], [4.586423, 3.894283, 24.696706], [4.402621, 3.822252, 32.993731], [4.301631, 3.783844, 41.282343], [4.69872, 3.843071, 0.031657], [0.87016, 0.359877, 26.178277], [0.688788, 0.298647, 34.410164], [0.619877, 0.258437, 42.686083], [2.014593, 3.175326, 26.140403], [1.883409, 3.097537, 34.419173], [1.777536, 3.0545, 42.681197], [1.021276, 1.66557, 28.848528], [0.902184, 1.606819, 37.126506], [0.82848, 1.535106, 45.457299], [3.913413, 1.075106, 27.459911], [3.772781, 0.987977, 35.793862], [3.70646, 0.936518, 44.065536], [1.617893, 4.448123, 28.944149], [1.530385, 4.411824, 37.18904], [1.464881, 4.356953, 45.475176], [4.505528, 3.874967, 27.552257], [4.400982, 3.792981, 35.856396], [4.317373, 3.737516, 44.151063], [5.048674, 5.603706, 21.905673], [4.705624, 5.162757, 30.287057], [4.614378, 5.101154, 38.572737], [4.650533, 5.141765, 46.839908], [3.523996, 2.358879, 30.280127], [3.419757, 2.302265, 38.563729], [3.258958, 2.298845, 46.782175], [0.16472, -0.077405, 24.119331], [-0.108155, -0.073643, 32.350162], [-0.193167, -0.126338, 40.626575], [2.821578, 2.773924, 24.128569], [2.694845, 2.729357, 32.350162], [2.602591, 2.677055, 40.625753], [2.852371, 2.839293, -0.048595], [-0.030416, -0.04201, 28.207137], [-0.151417, -0.1031, 36.491451], [-0.198574, -0.158535, 44.743497], [2.767588, 2.772081, 28.204769], [2.651583, 2.699901, 36.491451], [2.533491, 2.6375, 44.741806], [2.992007, 5.281182, 25.988449], [2.808589, 5.201058, 34.364114], [2.737724, 5.147193, 42.645666], [5.485786, 2.43609, 26.156216], [5.359902, 2.388892, 34.419942], [5.251526, 2.336318, 42.691796], [2.723257, 0.33554, 22.049133], [2.587125, 0.259835, 30.339579], [2.494577, 0.198742, 38.618788], [2.427766, 0.146132, 46.919506], [0.051271, 3.07541, 30.276513], [-0.056736, 3.01091, 38.56296], [-0.190879, 2.944929, 46.873199]]}}, "run_times": ["r²SCAN relaxation of a strained layer in the DFT code, 4 runs (20 atoms): 22 to 100 s each on 16 vCPUs (AMD EPYC, Intel Xeon).", "r²SCAN bands and permittivity of a strained layer in the DFT code, 2 runs (20 atoms): 46 to 95 s each on 16 vCPUs (AMD EPYC).", "r²SCAN, HSE06, dielectric-dependent hybrid and spin–orbit levels of a strained layer in the DFT code, 2 runs (20 atoms): 108 to 255 s each on 16 vCPUs (AMD EPYC).", "r²SCAN relaxation of the superlattice (120 atoms): 226 s on 16 vCPUs (AMD EPYC)."]}